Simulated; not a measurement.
{"formula": "Ni12Al3Si", "space_group": "P4/mmm", "property": "plasma frequency and Fermi velocity", "method": {"name": "r²SCAN", "program": "The DFT code and BoltzTraP2 26.3.1", "known_error": "In our tests on 28 metals, its plasma frequencies missed the measured ones by 13% in the median and were mostly too high, most of all in the magnets Fe and FeSn, at 1.7 and 2.6 times the measured."}, "notes": ["BoltzTraP2 interpolated the bands from 315 irreducible k-points. The sums over the Fermi surface are at 300 K, without spin–orbit coupling. The plasma frequency is Drude's, unscreened. All electrons are taken to have one mean free path λ, which isn't calculated. Correlations that make electrons heavier are left out.", "These are the figures of the magnetic order that is given, and can change much with that order."], "caution": "The crystal's structure or ground state is in some doubt; see the notes after the results.", "values": {"plasma_frequency_eV": 3.21, "rms_fermi_velocity_1e5_m_per_s": 2.67, "resistivity_times_mean_free_path_1e-16_ohm_m2": 15.2, "lowest_plasma_frequency_eV": 2.89, "highest_plasma_frequency_eV": 3.36, "resistivity_times_mean_free_path_along_best_axis_1e-16_ohm_m2": 14.0, "resistivity_times_mean_free_path_along_worst_axis_1e-16_ohm_m2": 18.4, "spin_polarisation_of_current_percent": 13}, "structure": {"cell": {"a": 3.511, "c": 14.048}, "sites": [["Ni", "1a", 0, 0, 0], ["Ni", "1b", 0, 0, 0.5], ["Ni", "2g", 0, 0, 0.2532], ["Ni", "4i", 0, 0.5, 0.1261], ["Ni", "4i", 0, 0.5, 0.3797], ["Al", "1c", 0.5, 0.5, 0], ["Al", "2h", 0.5, 0.5, 0.2518], ["Si", "1d", 0.5, 0.5, 0.5]], "relaxed_in": "r²SCAN", "starting_structure": "a calculated one from the Alexandria database"}, "ground_state": {"method": "r²SCAN", "program": "dft", "energy_above_hull_meV_per_atom": 2, "magnetic_order": "ferromagnetic"}, "notes_on_the_results": {"notes": ["The plasma frequency is 3.36 eV in the ab plane and 2.89 along c, with a root mean square of 3.21.", "The resistivity times λ is 14.0 × 10⁻¹⁶ Ω m² in the ab plane and 18.4 along c, with a harmonic mean of 15.2.", "The mean plasma frequency is 2.41 eV for the majority spin and 2.12 eV for the minority spin, which add in squares. In these sums the two spins have 0.10 and 0.50 states per eV and atom, with root-mean-square velocities of 4.85 and 1.93 × 10⁵ m/s. With one relaxation time, the current's spin polarisation is 13%, in favour of the majority spin.", "The remaining notes are on the crystal's structure and ground state.", "DFT often gives a metal weak moments that the real one lacks, so this one's may not be real."]}, "run_times": {"this_property": ["r²SCAN single point with band energies, 7 runs (16 atoms, 1,200 k-points, spin-polarised): from 48 s (bands at 63 k-points) to 65 s (bands at 160 k-points) on 16 vCPUs (AMD EPYC), summing to 6.5 min.", "BoltzTraP2, band interpolation and Boltzmann transport, 3 runs (16 atoms): from 8 s (30 bands, 63 irreducible k-points) to 13 s (29 bands, 315 irreducible k-points) on 4 vCPUs (AMD EPYC), summing to 30 s.", "Together these used 1.8 vCPU-hours."]}}